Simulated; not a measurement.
{"formula": "Cs2ZnGe3S8", "space_group": "P2_1/c", "property": "relaxed structure and ground state", "method": {"name": "LDA", "program": "dft", "in_general": "The crystal is relaxed with density functional theory in a plane-wave PAW code, using LDA, the local density approximation, with spin. DFT starts from a learned potential's guess (PET-MAD or PET-OMat) where that lies near the starting structure, and from the starting structure too where the guess goes far. A few collinear magnetic orders are tried wherever a moment survives, and the relaxation keeps the starting symmetry unless such an order lowers it. All this is at 0 K, for perfectly ordered crystals, without zero-point energy, spin–orbit coupling, a Hubbard U or long-range dispersion forces.", "caveats": ["Its PAW files were made for PBE, and in tests two programs' LDA formation energies typically differed by 0.01 eV per atom, and by 0.02 in oxides."]}, "structure": {"cell": {"a": 7.12, "b": 16.661, "c": 14.255, "beta": 123.33}, "sites": [["Cs", "4e", 0.1451, 0.0558, 0.3821], ["Cs", "4e", 0.2074, 0.6515, 0.4384], ["Zn", "4e", 0.2147, 0.1488, 0.743], ["Ge", "4e", 0.292, 0.6506, 0.7677], ["Ge", "4e", 0.4589, 0.019, 0.1916], ["Ge", "4e", 0.4719, 0.6819, 0.2016], ["S", "4e", 0.1698, 0.6479, 0.8779], ["S", "4e", 0.1455, 0.5463, 0.6446], ["S", "4e", 0.1506, 0.7431, 0.1491], ["S", "4e", 0.3308, 0.0362, 0.8559], ["S", "4e", 0.3254, 0.2365, 0.3507], ["S", "4e", 0.3489, 0.1424, 0.1177], ["S", "4e", 0.3629, 0.5575, 0.1274], ["S", "4e", 0.3432, 0.1529, 0.6273]], "relaxed_in": "LDA", "starting_structure": "a calculated one from the Open Quantum Materials Database", "before_relaxation": {"space_group": "P2_1/c", "cell": {"a": 7.311, "b": 17.079, "c": 14.728, "beta": 116.02}, "sites": [["Cs", "4e", 0.1329, 0.0613, 0.3893], ["Cs", "4e", 0.2206, 0.6509, 0.4546], ["Zn", "4e", 0.2406, 0.1464, 0.743], ["Ge", "4e", 0.2767, 0.6491, 0.7772], ["Ge", "4e", 0.4628, 0.0204, 0.2021], ["Ge", "4e", 0.4766, 0.6847, 0.2061], ["S", "4e", 0.1095, 0.6475, 0.8701], ["S", "4e", 0.1696, 0.5441, 0.6673], ["S", "4e", 0.1764, 0.7418, 0.175], ["S", "4e", 0.3317, 0.0344, 0.8494], ["S", "4e", 0.3411, 0.2457, 0.3546], ["S", "4e", 0.3617, 0.1408, 0.1315], ["S", "4e", 0.3883, 0.5632, 0.1346], ["S", "4e", 0.3928, 0.149, 0.6312]]}}, "values": {"volume_Å3_per_atom": 25.23, "density_g_per_cm3": 3.79, "formation_energy_eV_per_atom": -0.752, "band_gap_eV": 1.84, "least_direct_gap_eV": 1.87, "magnetic_order": "none"}, "notes_on_the_results": {"notes": ["Relaxed Cs₂ZnGe₃S₈: space group P2_1/c, 56 atoms in the primitive cell, 25.23 Å³ per atom, 3.79 g/cm³", "Neighbours: Cs1 has 9 S at 3.38 to 3.79 Å [1 more S at 4.42 Å]. Cs2 has 11 S at 3.43 to 4.20 Å, 1 Zn at 4.13 Å, 1 Cs at 4.14 Å and 2 Ge at 4.15 and 4.19 Å [1 more S at 4.78 Å]. Zn has 4 S (1 at 2.28, 2 at 2.30 and 1 at 2.31 Å) [ZnS₄ tetrahedron, angles 104 to 113°]. Ge1, Ge2 and Ge3 have 4 S at 2.16 to 2.28 Å [GeS₄ tetrahedron, angles 96 to 117°]. S1 has 1 Ge at 2.17 Å, 1 Zn at 2.30 Å (Ge–S–Zn 104°) and 2 Cs at 3.40 and 3.43 Å. S2 and S7 have 2 Ge at 2.23 to 2.28 Å (84 to 100° apart) and 3 Cs at 3.50 to 3.91 Å. S3 has 2 Ge at 2.23 and 2.27 Å (99° apart) and 3 Cs (1 at 3.65, 1 at 3.69 and 1 at 4.20 Å). S4 has 1 Ge at 2.16 Å, 1 Zn at 2.31 Å (Ge–S–Zn 100°) and 3 Cs (1 at 3.54, 1 at 3.56 and 1 at 3.62 Å). S5 has 1 Ge at 2.16 Å, 1 Zn at 2.30 Å (Ge–S–Zn 100°) and 3 Cs (1 at 3.40, 1 at 3.55 and 1 at 4.02 Å). S6 has 2 Ge at 2.25 Å (84° apart) and 2 Cs at 3.59 and 3.66 Å. S8 has 1 Ge at 2.17 Å, 1 Zn at 2.28 Å (Ge–S–Zn 108°) and 1 Cs at 3.38 Å. The shortest Ge–Ge distance is 3.02 Å and Zn–Ge 3.41 Å.", "DFT ends in this structure both from the starting structure and from a learned potential's guess.", "Formation energy: −0.752 eV per atom, from bcc Cs (space group Im-3m), hcp Zn (space group P6_3/mmc), Ge (space group Fd-3m) and orthorhombic S₈ (space group Fddd).", "Magnetism: no moments survive from a start with parallel spins.", "Band gap (LDA): 1.84 eV, indirect, from the zone-boundary point k = (0, 0.5, 0) to Γ. At their nearest, the two edges' k-points lie 0.19 Å⁻¹ apart. The least direct gap is 1.87 eV, at Γ. Here k is in the reciprocal axes of the conventional cell."]}, "run_times": {"this_calculation": ["The learned potential PET-MAD, first guess at the structure, which DFT may not use (56 atoms): 15 s on 4 vCPUs (Intel Xeon).", "LDA single point, 3 runs (56 atoms): from 21 s to 42 s (both of those: 8 k-points, spin-polarised) on 16 vCPUs, summing to 84 s.", "LDA relaxation, 4 runs (56 atoms): from 15 s (6 k-points, 2 steps) to 44 s (8 k-points, 10 steps) on 16 vCPUs, summing to 2.0 min.", "LDA single point with band energies, 2 runs (56 atoms, 8 k-points): 76 s (bands at 10 k-points) and 3.3 min (bands at 27 k-points) on 16 vCPUs (Intel Xeon).", "Together these used 2.1 vCPU-hours."]}}